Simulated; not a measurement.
{"compound": "Al2(NHtBu)2Cl4", "formula": "C8H20Al2Cl4N2", "g_per_mol": 340.0, "ligands_with_charges_guessed_from_their_bond_lengths": {"NHtBu": "CC(C)(C)[NH-], bound by 1 N to 2 metal atoms in the start", "Cl": "[Cl-], bound by 1 Cl in the start"}, "crystal": "This packing is hypothetical. The start is the measured structure of Ga2(NHtBu)2Cl4 (at 173 K, Tristram Chivers et al., 2003, doi:10.1021/ic0206286; COD 4313358), with its Ga replaced by Al. A real crystal of the compound, if there is one, may pack or join in another way, which would probably make it less volatile. As it's used here, it's in P2_1/c and is made of molecules, with 2 C8H20Al2Cl4N2 in a primitive cell.", "method": "Plane-wave PAW DFT in VASP 6.6.1, at 520 eV, without spin–orbit coupling. rev-vdW-DF2 relaxed the crystal, with its cell and in its starting symmetry unless a mode at Γ proved clearly unstable, and the free molecule. r²SCAN-D4, r²SCAN+rVV10 and, in all but the dearest crystals, PBE0-D4 are single points on those structures. The compound is taken to stay this crystal and to evaporate whole: melting, other crystal forms, the loss of a ligand and decomposition weren't calculated, so a value doesn't show that it can be sublimed. Each molecule is in a cube that keeps it over 9 Å from its images, with a dipole correction. The crystal's k-mesh is 3×2×2 for its energies, in a primitive cell of 6.4×10.6×11.7 Å. PBE0's exact exchange is cut off at 7 Å in both phases. No other size of molecule was tried in the vapour. Every method shares rev-vdW-DF2's harmonic vibrations. The crystal has no thermal expansion or disorder, which overstates the entropy of sublimation and the pressure. The gas is ideal, with one conformer and any mirror image. Above its melting point the real pressure is the liquid's, which is lower. The vibrations come from finite differences, of 0.007 Å in the gas and 0.015 Å in the crystal, in a cell of 144 atoms at one k-point, with Phonopy and no dipole–dipole correction. Imaginary modes count as real, and none as under 8 cm⁻¹. By our own approximation, each group that can turn has a weak further spring, so that its entropy tends to a free rotor's and doesn't grow without limit.", "known_errors": ["In a check against measurements, rev-vdW-DF2 met our marks for enthalpies and temperatures, but missed our mark for changes between like compounds. They're mostly halides, carbonyls, cyclopentadienyls and β-diketonates, with no amide or alkoxide. Some vibrations, single points and gases' shapes were redone after its first scores.", "On 69 measured crystals the enthalpy's mean error was 13% in rev-vdW-DF2, 13% in r²SCAN-D4, 19% in r²SCAN+rVV10 and 11% in PBE0-D4, with biases of +8%, +3%, +17% and +3%. Part of that is the measurements', as two of one compound differ by 13% on average, in the 39 that have several. In rev-vdW-DF2 the change between 92 like pairs was off by 14 kJ/mol (81% of its mean size), with the right sign in 40 of the 53 changes of 10 kJ/mol or more.", "On 29, the kelvins at which a measured pressure is reached were off by 8%, 12%, 8% and 12%, in that order of methods, and the pressures by a mean 1.0, 1.6, 1.0 and 1.7 powers of ten. For the 16 metal-organics, hypothetical packings included, log10 of the calculated pressure over the measured one averaged +1.2, +1.9, +0.1 and +2.4, and 9 M(acac)3's entropies of sublimation were 12 to 20% too high, which r²SCAN+rVV10's high enthalpies offset.", "Hypothetical packings were off by 24% in 25 enthalpies and 15% in 6 temperatures, in rev-vdW-DF2. The worst temperature, ZrBr4's, was off by -44%.", "A second DFT program, our DFT code, repeated 44 early crystals' static energies on the same structures. It differed by a mean 1.5% in r²SCAN+rVV10, but was always lower in rev-vdW-DF2: by 4 to 7% for compounds with carbon, and by up to 18% for halides.", "In small crystals, 680 eV (six tested) or finer grids (five) moved the static energies by 0.6% at most. Another 3 Å on the least vacuum and the mesh's least repeat (eleven) moved them by up to 0.3%, or 2% in SbI3. A larger cell for the vibrations moved six crystals' entropies by up to 1.6%, and their lowest optical modes by up to 7%, but in 39 whose first cell had forces of over 0.04 eV/Å it moved the entropy by up to 6%, and in 17 of those a low mode by 10 to 58%. ", "For a random 30 early molecules of over 35 atoms, a longer search of the gas's shapes, from another seed, gained at most 0.6 kJ/mol (0.3% of the static energy). "], "spin": {"net_unpaired_electrons": "0", "about": "No other spin of the crystal's own molecule was calculated. The monomer's spin was chosen separately."}, "sublimation": [{"change": "Al2(NHtBu)2Cl4, crystal → Al2(NHtBu)2Cl4, gas", "static_energy_kJ_per_mol": {"rev-vdW-DF2": 121.3, "r²SCAN-D4": 105.5, "r²SCAN+rVV10": 121.0, "PBE0-D4": 106.6, "range": "15.8 kJ/mol, 14% of their mean size"}, "enthalpy_at_298_K_kJ_per_mol": {"rev-vdW-DF2": 117.6, "r²SCAN-D4": 101.8, "r²SCAN+rVV10": 117.3, "PBE0-D4": 102.9, "range": "15.8 kJ/mol, 14% of their mean size"}, "entropy_at_298_K_and_1_bar_J_per_mol_K": 225, "zero_point_change_kJ_per_mol": -1.6}, {"change": "1/2 Al2(NHtBu)2Cl4, crystal → AlC4Cl2H10N (the monomer), gas", "static_energy_kJ_per_mol": {"rev-vdW-DF2": 198.8, "r²SCAN-D4": 200.0, "r²SCAN+rVV10": 209.6, "PBE0-D4": 202.9, "range": "10.8 kJ/mol, 5% of their mean size"}, "enthalpy_at_298_K_kJ_per_mol": {"rev-vdW-DF2": 192.7, "r²SCAN-D4": 193.9, "r²SCAN+rVV10": 203.5, "PBE0-D4": 196.8, "range": "10.8 kJ/mol, 5% of their mean size"}, "entropy_at_298_K_and_1_bar_J_per_mol_K": 222, "zero_point_change_kJ_per_mol": -5.5}], "vapour_pressure_over_the_crystal": {"°C": [25, 100, 150, 200], "log10_Pa": {"r²SCAN-D4": [-1.1, 2.5, 4.1, 5.4], "PBE0-D4": [-1.3, 2.3, 4.0, 5.3]}, "K_at_which_it_is_133_Pa_(1_Torr)": {"rev-vdW-DF2": 421, "r²SCAN-D4": 364, "r²SCAN+rVV10": 420, "PBE0-D4": 368, "range": "57 K, 14% of their mean size"}, "share_of_the_molecules_there": {"Al2(NHtBu)2Cl4": {"rev-vdW-DF2": 1.0, "r²SCAN-D4": 1.0, "r²SCAN+rVV10": 1.0, "PBE0-D4": 1.0}, "AlC4Cl2H10N (the monomer)": {"rev-vdW-DF2": 3.2e-10, "r²SCAN-D4": 3.9e-14, "r²SCAN+rVV10": 1.3e-11, "PBE0-D4": 3e-14}}}, "parts_of_the_first_static_energy_kJ_per_mol": {"parting_the_rigid_molecules_in_rev-vdW-DF2": 125.5, "their_relaxing_in_the_gas_in_rev-vdW-DF2": -4.2, "the_D4_term_of_r²SCAN-D4": 64.1, "the_D4_term_of_PBE0-D4": 108.9}, "in_rev-vdW-DF2": {"mean_bonds_Å": {"relaxed_crystal": {"Al–Cl": 2.134, "Al–N": 1.942}, "gas": {"Al–Cl": 2.124, "Al–N": 1.948}}, "crystal": {"density_g_per_cm3": 1.427, "short_contacts_between_molecules_Å": {"Cl···H": 2.55, "H···H": 2.26, "C···H": 2.98}, "lowest_optical_modes_at_Γ_cm-1": "41 44 45 46 51 53 55 57 60 61 63 69", "space_group": "P2_1/c", "hall_symbol": "-P 2ybc", "cell_Å_and_degrees": [6.393, 11.748, 11.715, 90.0, 115.93, 90.0], "fractional_sites": "Cl 0.1616 0.6450 0.0743; Cl 0.5226 0.7607 0.9480; Al 0.4167 0.6089 0.0069; N 0.6861 0.5177 0.1116; C 0.9975 0.4221 0.2950; C 0.6146 0.4646 0.2981; C 0.8871 0.6243 0.3116; C 0.7958 0.5068 0.2556; H 0.1220 0.4480 0.2581; H 0.9337 0.3359 0.2602; H 0.0926 0.4172 0.3991; H 0.4757 0.5278 0.2775; H 0.6983 0.4500 0.4014; H 0.5369 0.3833 0.2523; H 0.7467 0.6883 0.2785; H 0.0249 0.6525 0.2855; H 0.9622 0.6222 0.4159; H 0.8170 0.5533 0.0931"}, "gas": {"Al2(NHtBu)2Cl4": {"search": "The learned potential OrbMol-v2 relaxed 16 shaken starts, with any groups turned, and no other isomer tried. DFT relaxed the shape that it has in the crystal's start, and the potential's lowest. They ended within 0.3 kJ/mol.", "ligand_atoms_at_bonding_distance": "Al has 2 Cl and 2 N (×2)", "dipole_D": 0.0, "symmetry_within_0.3_Å": {"symmetry_number": 2}, "lowest_modes_cm-1": "11 41 45 69 83 93 101 103 104 120 128 135", "structure_Å": "Cl 2.664 -0.068 -1.605; Cl 1.571 -2.593 0.699; Cl -2.664 0.068 1.605; Cl -1.571 2.593 -0.699; Al 1.172 -0.736 -0.251; Al -1.172 0.736 0.251; N 0.568 0.530 1.101; N -0.568 -0.530 -1.101; C 0.540 2.303 2.817; C 1.815 2.656 0.682; C 2.636 0.986 2.368; C -0.540 -2.303 -2.817; C -1.815 -2.656 -0.682; C -2.636 -0.986 -2.368; C 1.397 1.631 1.738; C -1.397 -1.631 -1.738; H 0.207 1.574 3.573; H -0.353 2.776 2.376; H 1.117 3.086 3.330; H 2.429 2.196 -0.104; H 2.413 3.443 1.165; H 0.941 3.131 0.215; H 3.264 0.504 1.602; H 2.355 0.225 3.114; H 3.248 1.748 2.874; H -0.207 -1.574 -3.573; H 0.353 -2.776 -2.376; H -1.117 -3.086 -3.330; H -2.429 -2.196 0.104; H -2.413 -3.443 -1.165; H -0.941 -3.131 -0.215; H -3.264 -0.504 -1.602; H -2.355 -0.225 -3.114; H -3.248 -1.748 -2.874; H 0.340 -0.103 1.889; H -0.340 0.103 -1.889"}, "AlC4Cl2H10N (the monomer)": {"search": "The learned potential OrbMol-v2 relaxed 32 shaken starts, with its groups turned and its ligands swung about the metal. DFT relaxed the shape that it has in the crystal's start, and the potential's lowest. They ended within 0.3 kJ/mol.", "net_unpaired_electrons": 0, "ligand_atoms_at_bonding_distance": "Al has 2 Cl and 1 N", "dipole_D": 2.85, "symmetry_within_0.3_Å": {"symmetry_number": 1}, "lowest_modes_cm-1": "20 64 95 135 188 197 232 281 294 295 334 370", "structure_Å": "Cl 1.029 0.818 -2.001; Cl 1.706 1.779 1.388; Al 0.614 0.599 0.039; N -0.575 -0.489 0.755; C -1.504 -1.570 -1.250; C -2.962 -1.052 0.722; C -1.215 -2.854 0.884; C -1.555 -1.483 0.276; H -0.605 -0.427 1.776; H -0.506 -1.880 -1.598; H -1.746 -0.602 -1.713; H -2.234 -2.311 -1.608; H -3.013 -0.966 1.819; H -3.718 -1.787 0.404; H -3.220 -0.074 0.289; H -1.229 -2.805 1.985; H -0.212 -3.176 0.567; H -1.945 -3.616 0.569"}}}, "doubts": ["Some of these results are doubtful; see the notes after them."], "notes_on_the_results": {"doubts": ["Free Al2(NHtBu)2Cl4 has 1 mode under 15 cm⁻¹ in size. Unless it's only a group's turning, such a mode swings too far in the harmonic model, and each may overstate the pressure two to four times."]}, "run_times": ["r²SCAN single point on a molecule, to choose its spin, in VASP, 2 runs (18 to 36 atoms): 37 to 58 s each on 16 vCPUs (AMD EPYC).", "rev-vdW-DF2 relaxation of a crystal and its cell in VASP (72 atoms): 316 s on 16 vCPUs (AMD EPYC).", "rev-vdW-DF2 force constants of a crystal by finite differences in VASP (144 atoms): 4,315 s on 16 vCPUs (Intel Xeon).", "phonons and free energies from the force constants, in Phonopy (72 atoms): 4 s on 4 vCPUs (AMD EPYC).", "single points on a crystal, up to r²SCAN+rVV10, in VASP (72 atoms): 259 s on 16 vCPUs (AMD EPYC).", "single points on a crystal, up to PBE0, in VASP (72 atoms): 1,803 s on 16 vCPUs (AMD EPYC).", "rev-vdW-DF2 single point on a molecule in its crystal's shape, in VASP (36 atoms): 67 s on 16 vCPUs (Intel Xeon).", "a search of a molecule's shapes, with the learned potential OrbMol-v2, 2 runs (18 to 36 atoms): 43 to 44 s each on 8 vCPUs (AMD EPYC, Intel Xeon).", "rev-vdW-DF2 relaxation of a molecule in VASP, 4 runs (18 to 36 atoms): 240 to 726 s each on 16 vCPUs (AMD EPYC, Intel Xeon).", "rev-vdW-DF2 force constants of a molecule by finite differences in VASP, 4 runs (18 to 36 atoms): 1,044 to 1,762 s each on 16 vCPUs (AMD EPYC).", "single points on a molecule, up to r²SCAN+rVV10, in VASP, 2 runs (18 to 36 atoms): 165 to 432 s each on 16 vCPUs (AMD EPYC).", "single points on a molecule, up to PBE0, in VASP, 2 runs (18 to 36 atoms): 85 to 289 s each on 16 vCPUs (Intel Xeon)."]}